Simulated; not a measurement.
{"material": "amorphous B₀.₈Hf₀.₂O₁.₆ on monolayer MoTe₂", "family": "amorphous insulators on monolayer channels", "design": {"channel": "MoTe2", "host": "B", "guest": "Hf", "share": 0.2, "nitrogen": 0}, "what": "one cell of amorphous B₀.₈Hf₀.₂O₁.₆", "formula": "Hf9B36O72", "method": "Quenched from the melt with the learned potential PET-MAD, which also gave the vibrations, and relaxed with its cell in r²SCAN (our DFT code). The gap with vibrations is from one snapshot, so its difference from the gap at rest is noisy. A gap is at Γ. It passes over one filled level for every 20 anions, and up to as many empty ones that are spread over fewer than ten atoms. The optical permittivity is from r²SCAN in VASP.", "check_against_measurements": {"summary": "This method failed its check, against 20 barriers for holes by photoemission on MoS₂ and WS₂ of one or more layers. A change of insulator was 1.31 eV off (root mean square), where 0.5 was allowed and predicting no change gives 1.28. The values were 1.0 eV off, and the worst, one each of TiO₂ and ZnO, 2.5 eV. Three changes of channel on silica were 0.95 eV off, against 0.57. Six conduction edges by internal photoemission were from 0.4 eV too low to 1.4 eV too high. These figures are from before hydrogen was tethered to the anions in the melt. The channel's gap, which the barrier for electrons subtracts, is unchecked, as are the density, the permittivity and the bonds.", "properties": {}}, "caveats": ["By our own rule, a cell is partly crystallised if its cations' strongest Bragg peak is over half a perfect crystal's. Glassy ones have 0.15 to 0.4 of it, and some lie between.", "The hybrid's gaps of these glasses can miss those of real films by about 2 eV either way. Silica's is 9.9 eV against a measured 8.9 (Afanas'ev and Stesmans, 2000)."], "quench_ps": 14.1, "partly_crystallised": false, "density_g_cm3": 3.277, "optical_permittivity_zz": 2.431, "gap_ev": {"r2scan": 5.675, "hse06": 6.82, "dielectric_dependent_pbe0": 9.294, "dielectric_dependent_pbe0_with_vibrations": 8.68}, "cations": {"B": {"anions_around": 3.0, "median_bond_angstrom": 1.363}, "Hf": {"anions_around": 6.0, "median_bond_angstrom": 2.091}}, "largest_force_left_ev_angstrom": 0.039, "structure_from_learned_potential": {"lattice_angstrom": [[11.796, 0.0, 0.0], [0.0, 11.796, 0.0], [0.0, 0.0, 11.796]], "sites_fractional": [["O", 0.4486, 0.7082, 0.8751], ["O", 0.0733, 0.8368, 0.8709], ["O", 0.3251, 0.8407, 0.2951], ["O", 0.2714, 0.287, 0.3622], ["B", 0.1445, 0.2131, 0.6475], ["O", 0.0603, 0.1621, 0.7131], ["O", 0.9603, 0.0001, 0.8627], ["B", 0.0104, 0.8249, 0.348], ["B", 0.0498, 0.3958, 0.6617], ["B", 0.3263, 0.3829, 0.3942], ["O", 0.2175, 0.9989, 0.4682], ["B", 0.8697, 0.072, 0.8641], ["B", 0.5378, 0.0482, 0.1033], ["O", 0.0003, 0.6525, 0.8272], ["B", 0.6644, 0.0692, 0.9434], ["O", 0.914, 0.1214, 0.2769], ["B", 0.7255, 0.5482, 0.4557], ["B", 0.8945, 0.4035, 0.834], ["B", 0.4364, 0.4092, 0.0086], ["B", 0.37, 0.7539, 0.4883], ["O", 0.6717, 0.4463, 0.4789], ["O", 0.8387, 0.3564, 0.1417], ["O", 0.4905, 0.9763, 0.1776], ["O", 0.2688, 0.6972, 0.1229], ["B", 0.4398, 0.4671, 0.6295], ["B", 0.728, 0.352, 0.7083], ["O", 0.5656, 0.4597, 0.2637], ["O", 0.155, 0.3325, 0.9576], ["O", 0.4707, 0.481, 0.0908], ["O", 0.6262, 0.0075, 0.0324], ["O", 0.6482, 0.63, 0.4146], ["B", 0.056, 0.5278, 0.2962], ["O", 0.4597, 0.1122, 0.7128], ["Hf", 0.1975, 0.9442, 0.3115], ["Hf", 0.4798, 0.2531, 0.793], ["O", 0.9175, 0.847, 0.9911], ["B", 0.6796, 0.697, 0.3179], ["B", 0.1312, 0.2767, 0.0575], ["O", 0.001, 0.9441, 0.3223], ["O", 0.1066, 0.7278, 0.6104], ["O", 0.9808, 0.3431, 0.7566], ["O", 0.8879, 0.6922, 0.6624], ["O", 0.6019, 0.1638, 0.9106], ["O", 0.6799, 0.2577, 0.0709], ["O", 0.9614, 0.4628, 0.2813], ["B", 0.4239, 0.0044, 0.6953], ["Hf", 0.4775, 0.8125, 0.2159], ["O", 0.4682, 0.5614, 0.5831], ["O", 0.1377, 0.3281, 0.6296], ["O", 0.8923, 0.1823, 0.8294], ["O", 0.9465, 0.7683, 0.4186], ["O", 0.1968, 0.1828, 0.0775], ["Hf", 0.4759, 0.7506, 0.714], ["B", 0.193, 0.1064, 0.1619], ["Hf", 0.4895, 0.5251, 0.3942], ["O", 0.6237, 0.7919, 0.296], ["Hf", 0.9223, 0.2875, 0.2923], ["O", 0.4211, 0.379, 0.4601], ["O", 0.8919, 0.6176, 0.106], ["O", 0.8065, 0.3099, 0.4089], ["O", 0.2761, 0.7055, 0.4666], ["B", 0.5254, 0.7186, 0.9604], ["B", 0.8938, 0.8765, 0.0997], ["O", 0.8461, 0.8031, 0.1736], ["B", 0.1701, 0.2385, 0.3405], ["O", 0.6399, 0.702, 0.9411], ["O", 0.4145, 0.3917, 0.7005], ["O", 0.4606, 0.7886, 0.5318], ["O", 0.094, 0.5782, 0.3928], ["O", 0.3298, 0.9812, 0.6295], ["O", 0.0206, 0.4936, 0.622], ["O", 0.3296, 0.4218, 0.9681], ["O", 0.0503, 0.3136, 0.13], ["O", 0.3155, 0.2565, 0.8521], ["B", 0.8945, 0.6763, 0.7732], ["B", 0.9807, 0.222, 0.7679], ["B", 0.2565, 0.0437, 0.5657], ["B", 0.0729, 0.7213, 0.8774], ["O", 0.1148, 0.5509, 0.1969], ["O", 0.7647, 0.0379, 0.8933], ["B", 0.2189, 0.6847, 0.0313], ["B", 0.9817, 0.8976, 0.9093], ["O", 0.4955, 0.7476, 0.0676], ["B", 0.2059, 0.7213, 0.6474], ["O", 0.2013, 0.9942, 0.1485], ["B", 0.5732, 0.2289, 0.0193], ["O", 0.2992, 0.714, 0.699], ["O", 0.1775, 0.1348, 0.2776], ["O", 0.5059, 0.1592, 0.0918], ["B", 0.5706, 0.4674, 0.1503], ["Hf", 0.968, 0.4707, 0.0959], ["O", 0.635, 0.7039, 0.7377], ["B", 0.9399, 0.0164, 0.2472], ["O", 0.9328, 0.4387, 0.9325], ["O", 0.4264, 0.6565, 0.3039], ["Hf", 0.9748, 0.6363, 0.529], ["O", 0.3088, 0.4899, 0.3477], ["O", 0.4801, 0.9137, 0.7391], ["O", 0.0696, 0.2763, 0.375], ["O", 0.6233, 0.3181, 0.7283], ["B", 0.754, 0.3582, 0.4975], ["O", 0.8346, 0.5627, 0.4708], ["O", 0.1145, 0.7885, 0.304], ["O", 0.7891, 0.4084, 0.7932], ["B", 0.2684, 0.332, 0.9207], ["O", 0.7578, 0.6446, 0.2513], ["B", 0.7286, 0.3562, 0.1007], ["B", 0.6922, 0.6936, 0.8374], ["O", 0.8066, 0.6769, 0.8466], ["O", 0.1614, 0.6685, 0.9412], ["O", 0.6709, 0.457, 0.0932], ["Hf", 0.2445, 0.6516, 0.2994], ["O", 0.5058, 0.323, 0.9661], ["O", 0.2258, 0.1521, 0.598], ["O", 0.9208, 0.9821, 0.1378], ["O", 0.7824, 0.3317, 0.606], ["B", 0.8308, 0.6875, 0.1719]]}, "structure_after_r2scan": {"lattice_angstrom": [[11.699, 0.397, -0.159], [0.397, 12.194, 0.106], [-0.159, 0.106, 11.197]], "sites_fractional": [["O", 0.4284, 0.7303, 0.9133], ["O", 0.0733, 0.8297, 0.8602], ["O", 0.336, 0.8768, 0.318], ["O", 0.2824, 0.2956, 0.3306], ["B", 0.1375, 0.2158, 0.6386], ["O", 0.0487, 0.1633, 0.6915], ["O", 0.9607, 0.9954, 0.844], ["B", 0.0075, 0.8198, 0.3511], ["B", 0.0429, 0.3946, 0.6733], ["B", 0.3404, 0.3787, 0.371], ["O", 0.1838, 0.0045, 0.4824], ["B", 0.8671, 0.0674, 0.8478], ["B", 0.5514, 0.0737, 0.1098], ["O", 0.9951, 0.6527, 0.8623], ["B", 0.6706, 0.0783, 0.9393], ["O", 0.9364, 0.1192, 0.2588], ["B", 0.7358, 0.5416, 0.4582], ["B", 0.8834, 0.3973, 0.8337], ["B", 0.4409, 0.4288, 0.9773], ["B", 0.3925, 0.7178, 0.4729], ["O", 0.6844, 0.4409, 0.4624], ["O", 0.8453, 0.3668, 0.1416], ["O", 0.5065, 0.0095, 0.1941], ["O", 0.2773, 0.683, 0.138], ["B", 0.4278, 0.409, 0.5713], ["B", 0.7174, 0.3454, 0.7062], ["O", 0.5587, 0.4824, 0.2368], ["O", 0.1651, 0.35, 0.9687], ["O", 0.478, 0.5107, 0.0453], ["O", 0.6349, 0.0236, 0.0371], ["O", 0.6501, 0.6247, 0.4241], ["B", 0.0576, 0.5192, 0.308], ["O", 0.4647, 0.1061, 0.7113], ["Hf", 0.1859, 0.9475, 0.3202], ["Hf", 0.4723, 0.2502, 0.7788], ["O", 0.9124, 0.849, 0.9776], ["B", 0.6792, 0.704, 0.335], ["B", 0.1333, 0.2774, 0.054], ["O", 0.9886, 0.9341, 0.3182], ["O", 0.1138, 0.7077, 0.6101], ["O", 0.9694, 0.3347, 0.7578], ["O", 0.8828, 0.7019, 0.6862], ["O", 0.6137, 0.1771, 0.906], ["O", 0.688, 0.2737, 0.0715], ["O", 0.972, 0.4522, 0.293], ["B", 0.4282, 0.004, 0.6986], ["Hf", 0.4887, 0.8597, 0.246], ["O", 0.4602, 0.5128, 0.5681], ["O", 0.1294, 0.3285, 0.6304], ["O", 0.8822, 0.1755, 0.8148], ["O", 0.9428, 0.7609, 0.4165], ["O", 0.1787, 0.1713, 0.0576], ["Hf", 0.4585, 0.7584, 0.7348], ["B", 0.1842, 0.0982, 0.1499], ["Hf", 0.5079, 0.5215, 0.3953], ["O", 0.6285, 0.8043, 0.3358], ["Hf", 0.9421, 0.2789, 0.2858], ["O", 0.4366, 0.3605, 0.4485], ["O", 0.8899, 0.6212, 0.1142], ["O", 0.8215, 0.2979, 0.4034], ["O", 0.2761, 0.6991, 0.4907], ["B", 0.5149, 0.7357, 0.9946], ["B", 0.874, 0.8775, 0.0865], ["O", 0.8226, 0.8065, 0.1583], ["B", 0.1918, 0.231, 0.3296], ["O", 0.6294, 0.7082, 0.973], ["O", 0.3889, 0.3491, 0.6575], ["O", 0.4642, 0.7587, 0.5479], ["O", 0.0979, 0.5689, 0.4078], ["O", 0.3343, 0.9842, 0.6247], ["O", 0.015, 0.4974, 0.6516], ["O", 0.3306, 0.4382, 0.9356], ["O", 0.0559, 0.315, 0.1341], ["O", 0.317, 0.2568, 0.8601], ["B", 0.8861, 0.6738, 0.8028], ["B", 0.9673, 0.2174, 0.7534], ["B", 0.2478, 0.0475, 0.5702], ["B", 0.0796, 0.7191, 0.8803], ["O", 0.1125, 0.5488, 0.2033], ["O", 0.7647, 0.0352, 0.8822], ["B", 0.2441, 0.6804, 0.0304], ["B", 0.9804, 0.8938, 0.8948], ["O", 0.4932, 0.7722, 0.1081], ["B", 0.2271, 0.7079, 0.6097], ["O", 0.1682, 0.9909, 0.1437], ["B", 0.5832, 0.2454, 0.0141], ["O", 0.2985, 0.7134, 0.7029], ["O", 0.209, 0.1294, 0.2697], ["O", 0.5185, 0.1819, 0.0944], ["B", 0.574, 0.4894, 0.1182], ["Hf", 0.9687, 0.4776, 0.0966], ["O", 0.6128, 0.6803, 0.7623], ["B", 0.934, 0.012, 0.2356], ["O", 0.9278, 0.4412, 0.9291], ["O", 0.4187, 0.6726, 0.359], ["Hf", 0.973, 0.641, 0.5531], ["O", 0.326, 0.4876, 0.3358], ["O", 0.4821, 0.9147, 0.7539], ["O", 0.0912, 0.2576, 0.3778], ["O", 0.6102, 0.3204, 0.7107], ["B", 0.7643, 0.3481, 0.4905], ["O", 0.8423, 0.5559, 0.4827], ["O", 0.1202, 0.7869, 0.3159], ["O", 0.773, 0.3963, 0.8001], ["B", 0.2725, 0.3434, 0.9162], ["O", 0.749, 0.6556, 0.2539], ["B", 0.7356, 0.3685, 0.0931], ["B", 0.677, 0.682, 0.8639], ["O", 0.7945, 0.6606, 0.8713], ["O", 0.1824, 0.6716, 0.9361], ["O", 0.6788, 0.469, 0.0704], ["Hf", 0.2296, 0.6394, 0.3122], ["O", 0.5097, 0.3355, 0.9523], ["O", 0.2284, 0.1572, 0.5986], ["O", 0.8921, 0.9798, 0.1287], ["O", 0.7832, 0.3204, 0.6068], ["B", 0.8196, 0.6947, 0.1693]]}, "run_times": ["r²SCAN and HSE06 on the channel in our DFT code, 2 runs (3 to 12 atoms): 17 to 235 s each on 16 vCPUs (AMD EPYC, Intel Xeon).", "melt, quench and vibrations of the glass with PET-MAD, 6 runs (117 atoms): 2,475 to 3,810 s each on 4 vCPUs (AMD EPYC).", "r²SCAN relaxation of the glass in our DFT code, 6 runs (117 atoms): 193 to 796 s each on 16 vCPUs (AMD EPYC).", "levels of the glass in our DFT code, once with HSE06 and twice with dielectric-dependent PBE0, 6 runs (117 atoms): 282 to 565 s each on 16 vCPUs (AMD EPYC, Intel Xeon).", "melt and quench of the film with PET-MAD, 16 runs (181 atoms): 1,785 to 5,230 s each on 4 vCPUs (AMD EPYC, Intel Xeon).", "relaxation of the sheet on the film with PET-MAD and D3, 16 runs (217 atoms): 656 to 1,534 s each on 4 vCPUs (AMD EPYC).", "r²SCAN+rVV10 relaxation of the stack in our DFT code, 16 runs (217 atoms): 129 to 228 s each on 16 vCPUs (AMD EPYC, Intel Xeon)."]}